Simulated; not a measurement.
{"formula": "NdRuSi", "space_group": "P4/nmm", "property": "Mössbauer parameters", "of": {"nucleus": "99Ru"}, "method": {"name": "r²SCAN", "program": "our DFT code", "known_error": "In our tests its isomer shifts missed 11 measured ones by 0.06 mm/s on average, of a range of 1.9."}, "notes": ["The parameters are for atoms at rest. Velocities are for the γ ray of 89.4 keV. The coupling is eQVzz, for the excited level's tabulated quadrupole moment Q of +231 mb (Stone, IAEA, INDC(NDS)-0833, 2021).", "The isomer shift is against Ru metal, from the density at the nucleus by a straight line that is fitted to the measured shifts of 11 sites. Four of those are complex ions, which we calculated in salts of our own choice. We haven't compared this nucleus's calculated couplings with measured ones. Any hyperfine field from the 4f moments of Nd is left out.", "The remaining notes are on the crystal's structure and ground state.", "Nd is calculated as trivalent, with its 4f electrons held in the core, so their moment and levels are left out. Its PAW file is pslibrary's, regenerated with an added f projector that was set by agreement with VASP."], "values": {"sites": {"Ru": {"isomer_shift_mm_per_s": -0.25, "quadrupole_coupling_mm_per_s": 0.41, "Vzz_1e21_V_per_m2": 5.25, "asymmetry": 0, "Vzz_axis": "along c"}}}, "structure": {"origin_choice": 2, "cell": {"a": 4.218, "c": 6.95}, "sites": [["Nd", "2c", 0.25, 0.25, 0.3185], ["Ru", "2a", 0.75, 0.25, 0], ["Si", "2c", 0.25, 0.25, 0.8291]], "relaxed_in": "r²SCAN", "starting_structure": "a measured one from the Crystallography Open Database"}, "ground_state": {"method": "r²SCAN", "program": "our DFT code", "energy_above_hull_meV_per_atom": 0, "magnetic_order_without_4f_moments": "none"}, "notes_on_the_results": {"notes": ["By Löwdin's projections, Ru's d orbitals hold 7.50 electrons, and dxy + dx²−y² − (dxz + dyz)/2 − dz² is −0.20, with z along the axis of Vzz. These counts move charge from anions to cations, so they compare only between sites with like neighbours, and to about 0.03 electron. A positive imbalance makes Vzz more positive, but uneven p orbitals, which aren't counted, often outweigh it."]}, "run_times": {"this_property": ["Our DFT code, r²SCAN single point with electric field gradients (6 atoms, 3,136 k-points): 9 s on 16 vCPUs (AMD EPYC).", "Our DFT code, r²SCAN single point with electric field gradients (6 atoms, 1,452 k-points): 10 s on 4 vCPUs (AMD EPYC).", "Our DFT code, r²SCAN single point (6 atoms, 720 k-points): 14 s on 4 vCPUs (AMD EPYC).", "Together these used 4.0 vCPU-minutes."]}}